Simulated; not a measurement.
{"formula": "Na2S4O6·2H2O", "space_group": "C2", "property": "phonon spectrum", "method": {"name": "harmonic phonons by finite displacements in r²SCAN", "program": "The DFT code for the forces and phonopy 4.13 for the dynamical matrices, with our own scripts for the force constants, their interpolation and the sums", "known_error": "In our tests of r²SCAN on insulators without moments, the highest optical frequency at Γ, without any longitudinal shift, was typically 1.3% from the measured one (91 crystals) and the entropy at 298 K 1.2% (62), with nine in ten within about 6 and 4%, but one soft polar mode was 30% too low. Those tests had phonopy's usual interpolation, and not this one, which hasn't been tested against measurement. It's least sure for the softest sound waves, which it can make too stiff or too soft, and so for the displacements, above all in layers, chains or molecules."}, "notes": ["The force constants are from frozen waves at 6 distinct wavevectors, on a superlattice that is at least 10 Å across.", "The LO–TO splitting is from Born charges and ε∞ found by perturbation theory with r²SCAN.", "The optical frequencies at Γ are without the shift of the longitudinal modes.", "The sums over the modes are given whether or not the crystal survives to each temperature, and leave out anharmonicity and thermal expansion.", "An instability between the calculated wavevectors could be missed, as could a weak one to a uniform strain.", "The Debye temperature is that of a Debye spectrum with the same mean frequency, and can lie far from the usual one, which rests on the sound waves.", "Wavevectors q are in the reciprocal axes of the conventional cell.", "The remaining notes are on the crystal's structure and ground state.", "The gap in r²SCAN is typically 20 to 30% too narrow, by our tests."], "values": {"has_imaginary_modes": false, "highest_frequency_cm-1": 3746, "optical_frequencies_at_gamma_cm-1": [64, 78, 88, 91, 97, 105, 111, 118, 125, 130, 138, 147, 171, 183, 187, 191, 201, 216, 236, 267, 277, 291, 306, 306, 380, 381, 441, 444, 497, 517, 518, 520, 537, 542, 580, 617, 625, 633, 672, 1025, 1051, 1217, 1221, 1235, 1236, 1616, 1624, 3631, 3634, 3724, 3729], "highest_longitudinal_frequency_at_gamma_cm-1": 3737, "frequencies_at_zone_boundary_cm-1": {"q = (1, 0, 0)": [37, 41, 57, 60, 73, 78, 82, 94, 96, 105, 121, 121, 140, 140, 158, 171, 186, 188, 190, 192, 236, 243, 267, 279, 291, 308, 310, 379, 382, 438, 447, 498, 518, 518, 522, 537, 542, 580, 623, 634, 654, 675, 1040, 1052, 1217, 1226, 1234, 1252, 1618, 1624, 3632, 3634, 3724, 3729], "q = (1/2, 1/2, 0)": [43, 51, 57, 60, 75, 86, 90, 92, 102, 105, 118, 125, 129, 147, 152, 176, 178, 182, 183, 206, 217, 262, 263, 267, 290, 306, 308, 380, 380, 440, 448, 497, 514, 519, 523, 535, 537, 616, 620, 634, 650, 676, 1029, 1058, 1220, 1228, 1229, 1249, 1616, 1625, 3633, 3635, 3724, 3729], "q = (0, 0, 1/2)": [46, 57, 66, 66, 77, 94, 98, 110, 118, 126, 126, 130, 134, 145, 158, 176, 179, 183, 195, 199, 213, 241, 271, 281, 288, 307, 309, 376, 384, 447, 454, 510, 514, 517, 521, 531, 573, 582, 595, 603, 663, 666, 1020, 1045, 1217, 1222, 1241, 1278, 1605, 1628, 3629, 3633, 3732, 3746], "q = (1, 0, 1/2)": [49, 55, 56, 64, 87, 95, 98, 113, 114, 122, 129, 131, 133, 147, 162, 176, 179, 185, 190, 192, 218, 240, 270, 280, 288, 302, 311, 377, 384, 441, 464, 497, 507, 520, 521, 531, 580, 582, 593, 612, 661, 677, 1026, 1044, 1212, 1228, 1241, 1280, 1604, 1628, 3627, 3635, 3733, 3743], "q = (1/2, 1/2, 1/2)": [51, 53, 66, 76, 84, 95, 109, 113, 114, 117, 124, 130, 134, 151, 153, 181, 184, 186, 190, 204, 207, 253, 257, 274, 287, 304, 311, 379, 379, 441, 451, 491, 510, 515, 529, 531, 573, 581, 610, 639, 646, 670, 1023, 1046, 1216, 1225, 1256, 1257, 1604, 1627, 3628, 3631, 3732, 3741]}, "dispersion_cm-1": {"(ζ, 0, 0)": {"ζ = 0": [0, 0, 0, 64, 78, 91, 91, 98, 105, 111, 118, 125, 138, 138, 147, 171, 183, 188, 191, 201, 237, 244, 267, 278, 292, 306, 308, 380, 381, 441, 444, 501, 517, 518, 520, 537, 543, 580, 623, 633, 658, 672, 1041, 1051, 1221, 1230, 1236, 1240, 1619, 1624, 3631, 3635, 3724, 3729], "ζ = 1/2*": [24, 26, 38, 61, 78, 80, 92, 97, 100, 106, 122, 124, 137, 142, 149, 173, 185, 188, 190, 197, 236, 244, 267, 278, 292, 306, 310, 380, 382, 440, 446, 499, 517, 519, 521, 537, 542, 581, 623, 634, 656, 674, 1040, 1052, 1219, 1227, 1234, 1247, 1618, 1624, 3631, 3635, 3724, 3729], "ζ = 1": [37, 41, 57, 60, 73, 78, 82, 94, 96, 105, 121, 121, 140, 140, 158, 171, 186, 188, 190, 192, 236, 243, 267, 279, 291, 308, 310, 379, 382, 438, 447, 498, 518, 518, 522, 537, 542, 580, 623, 634, 654, 675, 1040, 1052, 1217, 1226, 1234, 1252, 1618, 1624, 3632, 3634, 3724, 3729]}, "(0, ζ, 0)": {"ζ = 0": [0, 0, 0, 64, 78, 88, 91, 97, 105, 111, 119, 126, 130, 138, 147, 172, 183, 187, 198, 202, 216, 244, 268, 277, 291, 306, 307, 381, 381, 444, 445, 497, 517, 519, 524, 537, 541, 617, 619, 625, 653, 684, 1025, 1060, 1217, 1221, 1235, 1259, 1616, 1625, 3635, 3637, 3724, 3730], "ζ = 1/2*": [44, 51, 57, 62, 70, 87, 92, 94, 100, 105, 121, 123, 128, 148, 152, 177, 179, 181, 183, 208, 215, 262, 263, 267, 290, 306, 308, 380, 380, 440, 448, 497, 514, 519, 523, 535, 537, 616, 620, 636, 647, 678, 1029, 1058, 1220, 1228, 1229, 1250, 1616, 1625, 3634, 3635, 3724, 3729], "ζ = 1": [37, 41, 57, 60, 73, 78, 82, 94, 96, 105, 121, 121, 140, 140, 158, 171, 186, 188, 190, 192, 236, 243, 267, 279, 291, 308, 310, 379, 382, 438, 447, 498, 518, 518, 522, 537, 542, 580, 623, 634, 654, 675, 1040, 1052, 1217, 1226, 1234, 1252, 1618, 1624, 3632, 3634, 3724, 3729]}, "(0, 0, ζ)": {"ζ = 0": [0, 0, 0, 64, 78, 89, 91, 98, 105, 114, 118, 125, 133, 138, 147, 171, 183, 191, 201, 211, 220, 237, 267, 278, 293, 306, 307, 380, 383, 441, 465, 511, 517, 518, 521, 537, 545, 580, 617, 625, 633, 672, 1025, 1051, 1217, 1221, 1236, 1269, 1616, 1624, 3631, 3637, 3729, 3737], "ζ = 1/4*": [33, 37, 63, 68, 77, 90, 97, 105, 109, 115, 123, 127, 130, 143, 154, 174, 181, 187, 196, 208, 217, 239, 267, 279, 290, 306, 309, 378, 383, 444, 459, 511, 515, 517, 521, 533, 557, 586, 603, 612, 651, 671, 1022, 1048, 1216, 1228, 1233, 1274, 1610, 1627, 3630, 3635, 3730, 3742], "ζ = 1/2": [46, 57, 66, 66, 77, 94, 98, 110, 118, 126, 126, 130, 134, 145, 158, 176, 179, 183, 195, 199, 213, 241, 271, 281, 288, 307, 309, 376, 384, 447, 454, 510, 514, 517, 521, 531, 573, 582, 595, 603, 663, 666, 1020, 1045, 1217, 1222, 1241, 1278, 1605, 1628, 3629, 3633, 3732, 3746]}}, "density_of_states": {"bin_width_cm-1": 200, "percent_of_modes": [36, 18, 16, 8, 0, 4, 7, 0, 4, 0, 0, 0, 0, 0, 0, 0, 0, 0, 7]}, "mean_frequency_cm-1": 690, "mean_frequency_by_element_cm-1": {"Na": 184, "H": 1675, "S": 444, "O": 448}, "debye_temperature_of_the_mean_frequency_K": 1324, "widest_gap_cm-1": 1999, "branch_groups": [{"branches": 15, "range_cm-1": [0, 164], "kinetic_energy_percent": {"O": 55, "S": 28, "Na": 13}}, {"branches": 10, "range_cm-1": [171, 294], "kinetic_energy_percent": {"O": 49, "Na": 39}}, {"branches": 2, "range_cm-1": [302, 312], "kinetic_energy_percent": {"O": 60, "S": 37}}, {"branches": 2, "range_cm-1": [376, 384], "kinetic_energy_percent": {"S": 62, "O": 37}}, {"branches": 2, "range_cm-1": [438, 467], "kinetic_energy_percent": {"H": 77, "O": 18}}, {"branches": 11, "range_cm-1": [491, 684], "kinetic_energy_percent": {"O": 37, "H": 36, "S": 26}}, {"branches": 2, "range_cm-1": [1020, 1060], "kinetic_energy_percent": {"O": 89, "S": 11}}, {"branches": 4, "range_cm-1": [1211, 1280], "kinetic_energy_percent": {"O": 56, "S": 43}}, {"branches": 2, "range_cm-1": [1604, 1628], "kinetic_energy_percent": {"H": 93}}, {"branches": 2, "range_cm-1": [3627, 3639], "kinetic_energy_percent": {"H": 96}}, {"branches": 2, "range_cm-1": [3724, 3746], "kinetic_energy_percent": {"H": 93}}], "zero_point_energy_meV_per_atom": 128.4, "vibrational_free_energy_meV_per_atom": {"50 K": 128, "100 K": 126, "200 K": 115, "298 K": 97, "600 K": 13, "1000 K": -147}, "vibrational_entropy_J_per_K_mol_atoms": {"50 K": 2.3, "100 K": 6.6, "200 K": 14.1, "298 K": 20.1, "600 K": 32.9, "1000 K": 43.7}, "isochoric_heat_capacity_J_per_K_mol_atoms": {"50 K": 4.1, "100 K": 8.4, "200 K": 13.4, "298 K": 16.2, "600 K": 20.2, "1000 K": 22.1}, "isochoric_specific_heat_at_298_K_J_per_g_K": 0.954, "mean_on_site_force_constant_N_per_m": {"Na": 53, "H": 286, "S": 657, "O": 423}, "rms_displacement_along_one_axis_at_298_K_Å": {"Na": 0.151, "H": 0.266, "S": 0.142, "O": 0.169}, "rms_displacement_along_one_axis_at_0_K_Å": {"Na": 0.071, "H": 0.166, "S": 0.057, "O": 0.077}, "rms_displacement_by_axis_at_298_K_Å": {"Na": {"a": 0.167, "b": 0.126, "c": 0.15}, "H": {"a": 0.284, "b": 0.218, "c": 0.31}, "S": {"a": 0.142, "b": 0.14, "c": 0.135}, "O": {"a": 0.179, "b": 0.154, "c": 0.169}}}, "structure": {"cell": {"a": 14.514, "b": 6.331, "c": 5.42, "beta": 105.7}, "sites": [["Na", "4c", 0.2278, 0, 0.4784], ["H", "4c", 0.086, 0.6464, 0.258], ["H", "4c", 0.0975, 0.6559, 0.5519], ["S", "4c", 0.0234, 0.085, 0.8414], ["S", "4c", 0.1343, 0.3193, 0.9168], ["O", "4c", 0.0892, 0.5271, 0.8836], ["O", "4c", 0.1245, 0.7058, 0.4171], ["O", "4c", 0.1813, 0.2672, 0.7183], ["O", "4c", 0.193, 0.2801, 0.1767]], "relaxed_in": "r²SCAN", "starting_structure": "a calculated one from the Materials Project"}, "ground_state": {"method": "r²SCAN", "program": "dft", "energy_above_hull_meV_per_atom": 40, "magnetic_order": "none"}, "notes_on_the_results": {"notes": ["For the interpolation, each force constant, apart from the dipoles' part, which is summed by Ewald's method, is shared among its pair's periodic images, with weights that fall as the seventh power of their distance, and the shares are then adjusted to meet Born and Huang's conditions of rotational invariance and zero stress. That leaves the modes at the superlattice's own wavevectors as they were calculated.", "The zone's boundary is listed only where a wave doubles the cell. The softest mode there has 49% of its kinetic energy on O, 30% on S and 20% on Na, and moves the atoms mostly along b. O moves furthest.", "The dispersion's lines are in the reciprocal axes of the conventional cell, and run from Γ up to the wave that doubles the primitive cell. A point with * is interpolated, which is least sure for the lowest branches, and can make a real mode imaginary, or an imaginary one real. At ζ = 0 the longitudinal modes have their shift for that direction."]}, "run_times": {"this_property": ["r²SCAN single point, 55 runs (18 atoms, 64 k-points): 14 to 27 s each on 4 vCPUs, summing to 17 min.", "r²SCAN single point, 189 runs (36 atoms, 32 k-points): 9 to 17 s each on 16 vCPUs, summing to 39 min.", "r²SCAN DFPT permittivity and Born charges with their ground state (18 atoms, 48 k-points, further k-points of its own for the field's response): 22 s on 16 vCPUs (AMD EPYC).", "phonopy, phonon spectrum and thermal properties from given force constants (18 atoms): 7 s on 4 vCPUs (AMD EPYC).", "phonopy, phonon spectrum and thermal properties from given force constants (18 atoms): 67 s on 1 vCPU (Intel Xeon).", "phonopy, phonon density of states from given force constants (18 atoms): 26 s on 1 vCPU (Intel Xeon).", "phonopy, phonon dispersion from given force constants (18 atoms): 1 s on 1 vCPU (Intel Xeon).", "Together these used 12 vCPU-hours."]}}